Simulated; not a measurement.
{"formula": "C9H16B10N2", "space_group": "P-1", "property": "spin–orbit splittings at the band edges", "method": {"name": "r²SCAN with spin–orbit coupling", "program": "dft", "known_error": "In our tests on 11 semiconductors with no atom heavier than tellurium, r²SCAN's split-off energies were typically 5% under the measured ones (in Carrier and Wei, arXiv:cond-mat/0403409), while its gaps are usually too narrow, and its spin splittings have had only one test against measurement (Sakano et al., arXiv:1205.3005)."}, "notes": ["The bands, and so the gap, were made self-consistent with spin–orbit coupling, with no atom moved.", "The crystal has an inversion, which with time reversal keeps every level twofold, so no band's spins are split.", "Coordinates of k are in the reciprocal axes of the conventional cell.", "The remaining notes are on the crystal's structure and ground state.", "In a crystal of molecules, the gap in r²SCAN+rVV10 was typically 35 to 45% narrower than by G₀W₀ in our tests."], "values": {"r²SCAN_gap_without_the_coupling_eV": 4.03, "r²SCAN_gap_with_the_coupling_eV": 4.03, "valence_top_at": "zone-boundary point k = (0, 0, 0.5)", "conduction_bottom_at": "zone-boundary point k = (0, 0.5, 0.5)", "valence_spin_splitting_meV": 0, "valence_spin_splitting_coefficient_α_eV_Å": 0, "conduction_spin_splitting_meV": 0, "conduction_spin_splitting_coefficient_α_eV_Å": 0}, "structure": {"cell": {"a": 7.094, "b": 8.97, "c": 10.859, "alpha": 86.23, "beta": 76.58, "gamma": 77.81}, "sites": [["C", "2i", 0.0454, 0.3297, 0.2685], ["C", "2i", 0.0727, 0.6937, 0.916], ["C", "2i", 0.0749, 0.3238, 0.4597], ["C", "2i", 0.0754, 0.336, 0.1369], ["C", "2i", 0.1326, 0.7021, 0.6555], ["C", "2i", 0.2472, 0.728, 0.8396], ["C", "2i", 0.281, 0.7325, 0.7084], ["C", "2i", 0.3755, 0.9684, 0.2482], ["C", "2i", 0.3909, 0.627, 0.3017], ["H", "2i", 0.0122, 0.0053, 0.355], ["H", "2i", 0.0532, 0.6903, 1.0181], ["H", "2i", 0.0502, 0.6742, 0.2583], ["H", "2i", 0.1304, 0.3268, 0.5438], ["H", "2i", 0.2108, 0.3627, 0.0785], ["H", "2i", 0.1853, 0.9435, 0.0833], ["H", "2i", 0.2462, 0.4098, 0.8033], ["H", "2i", 0.2824, 0.0791, 0.7081], ["H", "2i", 0.3597, 0.7513, 0.8842], ["H", "2i", 0.3377, 0.993, 0.4833], ["H", "2i", 0.3691, 0.0894, 0.2305], ["H", "2i", 0.3768, 0.1094, 0.9548], ["H", "2i", 0.4169, 0.7597, 0.6517], ["H", "2i", 0.3904, 0.5068, 0.3203], ["H", "2i", 0.4241, 0.602, 0.0689], ["H", "2i", 0.4263, 0.3508, 0.5324], ["B", "2i", 0.1612, 0.9156, 0.3231], ["B", "2i", 0.1824, 0.7328, 0.2639], ["B", "2i", 0.2376, 0.7518, 0.413], ["B", "2i", 0.2653, 0.8772, 0.1609], ["B", "2i", 0.3576, 0.9073, 0.401], ["B", "2i", 0.3949, 0.319, 0.7735], ["B", "2i", 0.408, 0.6891, 0.1498], ["B", "2i", 0.4159, 0.1367, 0.7131], ["B", "2i", 0.4729, 0.1547, 0.8617], ["B", "2i", 0.4991, 0.7182, 0.3887], ["N", "2i", 0.111, 0.7036, 0.5311], ["N", "2i", 0.1727, 0.3448, 0.3442]], "relaxed_in": "r²SCAN+rVV10", "starting_structure": "a measured one from the Crystallography Open Database"}, "ground_state": {"method": "r²SCAN+rVV10", "program": "dft", "energy_above_hull_meV_per_atom": 213, "magnetic_order": "none"}, "notes_on_the_results": {"notes": ["Without the coupling, neither edge is a threefold level that lies clear of the other bands, so no split-off energy is given."]}, "run_times": {"this_property": ["r²SCAN single point, 2 runs (74 atoms): 16 s (18 k-points) and 27 s (72 k-points) on 16 vCPUs (Intel Xeon).", "r²SCAN single point with band energies, 2 runs (74 atoms, 18 k-points): 27 s (bands at 45 k-points) and 29 s (bands at 81 k-points) on 16 vCPUs.", "r²SCAN+SOC single point with band energies (74 atoms, 18 k-points, with a search for the band edges over many further k-points): 41 s on 16 vCPUs (Intel Xeon).", "Together these used 37 vCPU-minutes."]}}